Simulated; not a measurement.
{"formula": "Y3CBi", "space_group": "Pm-3m", "property": "Bader charges", "method": {"name": "r²SCAN, with Bader's analysis of the density", "program": "our DFT code", "known_error": "In our tests on over 100 crystals, our DFT code's and VASP's mean charges of an element differed by 0.01 e in the median, and by about 0.3 e at most, in perchlorates, where our DFT code's match a calculation with all the electrons."}, "notes": ["A Bader charge is not an oxidation state: in a salt it's usually smaller, and in an alloy it also counts how the atoms share the space.", "Our own script averages the atoms' charges, and gives any maximum of the density on a bond between two like atoms of a non-metal or metalloid to those atoms.", "Electrons between the atoms, as in an electride, count as an atom's unless the density has a maximum there.", "The values leave out spin–orbit coupling."], "values": {"mean_charges_e": {"Y": 1.51, "C": -2.43, "Bi": -2.09}, "mean_basin_volumes_Å3": {"Y": 17.5, "C": 19.8, "Bi": 46.5}}, "structure": {"cell": {"a": 4.916}, "sites": [["Y", "3c", 0, 0.5, 0.5], ["C", "1b", 0.5, 0.5, 0.5], ["Bi", "1a", 0, 0, 0]], "relaxed_in": "r²SCAN", "starting_structure": "a calculated one from the Open Quantum Materials Database"}, "ground_state": {"method": "r²SCAN", "program": "our DFT code", "energy_above_hull_meV_per_atom": 22, "magnetic_order": "none"}, "notes_on_the_results": {"notes": ["The remaining notes are on the crystal's structure and ground state.", "The crystal lies 22 meV per atom above another structure of this formula, one from OQMD in space group Cmmm."]}, "run_times": {"this_property": ["Our DFT code, r²SCAN single point with Bader charges (5 atoms, 686 k-points): 8 s on 4 vCPUs (Intel Xeon)."]}}